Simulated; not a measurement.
{"formula": "La2MgGa", "space_group": "P4/mmm", "property": "relaxed structure and formation energy", "method": {"name": "r²SCAN", "program": "dft", "known_error": "On alloys and other crystals with few anions or none in our tests, it missed measured formation enthalpies by 0.05 eV per atom and volumes by 1.5% on average. Its competing phases and elements may have used any of our builds. Put on one zero, their energies agreed within 0.13 meV per atom in nine of ten, but about one magnetic run in fifty ended in another state."}, "notes": ["The hull is built from a list of measured and predicted phases of these elements, in the same method. Most of those were relaxed by a learned potential and then loosely by DFT, which in a few left the potential's cell as it was.", "The states at the Fermi level are averaged over about 0.1 eV.", "The formation energy is relative to double hcp La, hcp Mg and α-Ga."], "caution": "Some of these results are doubtful; see the notes after them.", "values": {"formation_energy_eV_per_atom": -0.374, "energy_above_hull_meV_per_atom": 53, "cohesive_energy_eV_per_atom": 3.48, "band_gap_eV": 0.0, "states_at_fermi_level_per_eV_per_atom": 0.8, "unenhanced_sommerfeld_coefficient_mJ_per_K2_per_mol_of_atoms": 1.89, "density_g_per_cm3": 5.3, "volume_Å3_per_atom": 29.14, "magnetic_order": "ferromagnetic", "kind_of_order_is_decided_in_this_method": false, "net_moment_μB_per_formula_unit": 0.17, "dimensions_of_bonding": 3, "is_polar": false, "nearest_neighbours_Å": {"La–Ga": 3.25, "La–Mg": 3.47}, "neighbours": {"La": "4 Ga at 3.25 Å, 4 Mg at 3.47 Å and 5 La (1 at 3.59 and 4 at 3.84 Å)", "Mg": "8 La at 3.47 Å", "Ga": "8 La at 3.25 Å [cube]"}, "shortest_distances_of_other_pairs_Å": {"Mg–Mg": 3.84, "Ga–Ga": 3.84, "Mg–Ga": 3.95}, "lowest_mixture_of_other_formulas": [{"formula": "La5Ga3", "space_group": "P4/ncc", "share_of_atoms": 0.571, "formation_energy_eV_per_atom": -0.557, "structure_is_from": "the Materials Project"}, {"formula": "LaMg2", "space_group": "Fd-3m", "share_of_atoms": 0.321, "formation_energy_eV_per_atom": -0.15, "structure_is_from": "the Materials Project"}, {"formula": "LaMgGa", "space_group": "P-62m", "share_of_atoms": 0.107, "formation_energy_eV_per_atom": -0.548, "structure_is_from": "the Materials Project"}], "energy_above_that_mixture_meV_per_atom": 51}, "structure": {"cell": {"a": 3.842, "c": 7.897}, "sites": [["La", "2g", 0, 0, 0.273], ["Mg", "1c", 0.5, 0.5, 0], ["Ga", "1d", 0.5, 0.5, 0.5]], "relaxed_in": "r²SCAN", "before_relaxation": {"source": "a calculated one from the Alexandria database", "space_group": "P4/mmm", "cell": {"a": 3.824, "c": 7.897}, "sites": [["La", "2g", 0, 0, 0.2708], ["Mg", "1c", 0.5, 0.5, 0], ["Ga", "1d", 0.5, 0.5, 0.5]]}}, "notes_on_the_results": {"notes": ["DFT reaches this structure both by itself and after a learned potential has taken the relaxation's first steps. No distortion of lower symmetry was looked for, except any that an order of spins or orbitals brings, so the crystal may be unstable against one.", "The crystal lies 53 meV per atom above another structure of this formula, one built by analogy with a form of Ba₂MgGa, in space group Cmcm. That structure has a formation energy of −0.427 eV per atom and 28.0 Å³ per atom, and is listed with 8 atoms in its primitive cell. On its own mesh of k-points, that structure's gap is zero in r²SCAN.", "The magnetic order is undecided, since the lowest states are too close to rank with confidence. DFT often gives a metal weak moments that the real one lacks, so this one's may not be real."]}, "run_times": {"relaxation_and_ground_state": ["The learned potential PET-MAD, first guess at the structure, which DFT may not use (4 atoms): 12 s on 4 vCPUs (Intel Xeon).", "r²SCAN single point, 11 runs: from 4 s (4 atoms, 392 k-points, light settings) to 30 s (8 atoms, 192 k-points, spin-polarised, light settings) on 4 vCPUs, summing to 2.5 min.", "r²SCAN relaxation, 3 runs (4 atoms): from 13 s (128 k-points, 4 steps) to 23 s (384 k-points, 6 steps) on 4 vCPUs (Intel Xeon), summing to 51 s.", "r²SCAN relaxation, 2 runs (4 atoms, 1,728 k-points, 5 steps): 16 s and 45 s (spin-polarised) on 16 vCPUs (Intel Xeon).", "r²SCAN single point with band energies (4 atoms, 1,728 k-points, bands at 175 k-points, spin-polarised): 20 s on 16 vCPUs (Intel Xeon).", "Together these used 36 vCPU-minutes."]}}